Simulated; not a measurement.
{"formula": "Ti6Sn2ON", "space_group": "C2/m", "property": "orbital make-up of the electronic states", "method": {"name": "r²SCAN, with Löwdin's projections of the states", "program": "our DFT code", "known_error": "In our tests on 61 crystals, our DFT code and VASP agreed within 0.05 eV on a centre and 1 point on a share nine times in ten, but another choice of orbitals often changes a share by 10 to 60% of itself, and typically moves a centre by 0.1 eV, or by 0.3 for an early metal's d and 0.7 for a metal's p."}, "notes": ["Our DFT code projects the states on free atoms' orbitals, made orthogonal by Löwdin's method, and our own script averages over energy, so counts and shares are approximate.", "A shell's centre is the mean energy of the middle 80% of its filled states, over all its element's atoms, and its marks are the means around their 10% and 90% points. Its count includes its share of the bonds, so a formally empty shell has one too.", "What a shell has below the lowest energy that is counted, as in the 2s bands of N, O and F, is left out, so its count can be short.", "Energies are from the Fermi level, and states are counted down to −12 eV, or −17 for Sn 5s. A shell may have gaps between its marks, so its centre is a mean and needn't be a level. Weight in a distant band can pull a mark far out, and the centre too.", "Densities of states are of both spins, and are converged to about 5%, except beside narrow peaks and in dips. Those at the Fermi level are averaged over about 0.1 eV, so beside a steep edge they take in its tail.", "The rest of the states lies in shells that aren't named, such as most elements' outer s, or in no orbital, as between the atoms. Most metals' empty p shells aren't projected on, so their neighbours' counts and shares take in part of that weight.", "These states are calculated without spin–orbit coupling, which would split Sn 5p."], "caution": "The crystal's structure or ground state is in some doubt; see the notes after the results.", "values": {"filled_shells": {"Ti 3d": {"electrons_per_atom": 2.9, "centre_eV": -1.89, "lower_mark_eV": -6.0, "upper_mark_eV": -0.3}, "Sn 5s": {"electrons_per_atom": 1.3, "centre_eV": -8.57, "lower_mark_eV": -9.4, "upper_mark_eV": -6.1}, "Sn 5p": {"electrons_per_atom": 3.2, "centre_eV": -3.21, "lower_mark_eV": -5.2, "upper_mark_eV": -1.8}, "O 2p": {"electrons_per_atom": 4.9, "centre_eV": -7.26, "lower_mark_eV": -7.8, "upper_mark_eV": -5.6}, "N 2p": {"electrons_per_atom": 4.2, "centre_eV": -5.32, "lower_mark_eV": -6.1, "upper_mark_eV": -4.0}}, "states_at_the_fermi_level_per_eV_per_atom": 0.66, "mean_states_per_eV_per_atom_in_ranges_from_the_fermi_level": {"−1.5 to 0 eV": 0.72, "−0.3 to 0 eV": 0.56, "0 to 0.3 eV": 0.59, "0 to 1.5 eV": 0.84}, "shares_at_the_fermi_level_percent": {"Ti 3d": 88, "Sn 5p": 4, "O 2p": 1, "N 2p": 1, "the rest": 5}, "states_at_the_fermi_level_per_eV_per_atom_of_its_element": {"Ti 3d": 0.96, "Sn 5s": 0.01, "Sn 5p": 0.15, "O 2p": 0.074, "N 2p": 0.071}}, "structure": {"cell": {"a": 10.288, "b": 5.655, "c": 6.571, "beta": 129.5}, "sites": [["Ti", "4i", 0.2513, 0, 0.1953], ["Ti", "8j", 0.0448, 0.2535, 0.2991], ["Sn", "4i", 0.2499, 0, 0.7801], ["O", "2a", 0, 0, 0], ["N", "2d", 0, 0.5, 0.5]], "relaxed_in": "r²SCAN", "starting_structure": "a calculated one from the Alexandria database"}, "ground_state": {"method": "r²SCAN", "program": "our DFT code", "energy_above_hull_meV_per_atom": 57, "magnetic_order": "antiferromagnetic", "kind_of_order_is_decided_in_this_method": false}, "notes_on_the_results": {"notes": ["Within 1.5 eV of the Fermi level the density of states, per eV and atom and averaged over about 0.1 eV, is highest (1.27) at the upper end of that range. Within 1.5 eV of the Fermi level it is lowest (0.18) at the lower end of that range.", "The remaining notes are on the crystal's structure and ground state.", "DFT often gives a metal weak moments that the real one lacks, so this one's may not be real."]}, "run_times": {"this_property": ["Our DFT code, r²SCAN single point with density of states (20 atoms, 210 k-points, 1,080-point k-mesh for the density of states, spin-polarised): 5.7 min on 16 vCPUs (Intel Xeon)."]}}